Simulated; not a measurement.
{"formula": "KPaUO6", "space_group": "Imma", "property": "band gap", "method": {"name": "HSE06, without phonons or spin–orbit coupling, but for the values that name the coupling", "program": "dft", "known_error": "In our three tests on gaps that end in an empty f level, HSE06 without spin–orbit coupling lay 0 to 1.1 eV above the measured optical gap."}, "notes": ["HSE06's band edges were sought on its k-mesh, at points where the ground state's bands lie at or near their edges, and where its own levels pointed to a narrower gap. So a place that symmetry doesn't fix is usually taken from those bands, and is only rough.", "The change that spin–orbit coupling makes to the gap is from HSE06 made self-consistent with it.", "Coordinates of k are in the reciprocal axes of the conventional cell.", "The remaining notes are on the crystal's structure and ground state.", "Few compounds of Pa have been made, so a missing competing phase is likelier than usual."], "values": {"band_gap_eV": 3.79, "gap_type": "indirect", "valence_top_at": "zone-boundary point k = (0, 0.5, 0.5)", "conduction_bottom_at": "Γ", "least_direct_gap_eV": 3.88, "least_direct_gap_at": "near k = (0, 0.44, 0.48)", "band_gap_with_spin_orbit_eV": 3.41, "least_direct_gap_with_spin_orbit_eV": 3.5}, "structure": {"cell": {"a": 7.905, "b": 7.996, "c": 11.337}, "sites": [["K", "4e", 0, 0.25, 0.5702], ["Pa", "4c", 0.25, 0.25, 0.25], ["U", "4a", 0, 0, 0], ["O", "4e", 0, 0.25, 0.323], ["O", "4e", 0, 0.25, 0.9423], ["O", "16j", 0.1872, 0.0572, 0.1205]], "relaxed_in": "r²SCAN", "starting_structure": "a calculated one from the Alexandria database"}, "ground_state": {"method": "r²SCAN", "program": "dft", "energy_above_hull_meV_per_atom": 99, "band_gap_eV": 2.2, "band_gap_with_spin_orbit_eV": 1.89, "magnetic_order": "none"}, "run_times": {"this_property": ["HSE06 single point with band energies, 2 runs (18 atoms): 57 s (16 k-points, bands at 2 k-points) and 2.8 min (3×3×3 k-mesh, bands at 7 k-points) on 16 vCPUs (Intel Xeon).", "HSE06+SOC single point with band energies (18 atoms, 16 k-points, bands at 2 k-points): 5.3 min on 32 vCPUs (Intel Xeon).", "Together these used 3.8 vCPU-hours."]}}